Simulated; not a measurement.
{"material": "amorphous C₄₅N₂₃Si₁₇H₁₅ at 3.127 g/cm³", "nominal_atomic_percent": {"C": 45.0, "H": 15.0, "N": 23.0, "Si": 17.0}, "how_its_cells_were_made": "Learned potentials (NEPs) cooled 6 melts of about 112 atoms (starting temperature 4000 K) at 8.8 to 35 K/ps, at the stated density. Of several coolings of each, the amorphous one of lowest energy was annealed by the learned potential PET-MAD. The amorphous ones were 6 from NEP89. VASP, in r²SCAN+rVV10 without spin, then relaxed each glass's atoms at 0 K. Springs hindered gas molecules from forming while it was hot. The density is an input. So fast a quench leaves far more dangling bonds than a real film has, and the composition may really crystallise or unmix.", "caution": "Some of these results are doubtful; see the notes after them.", "cell": "Number 5 of 6. One cell's values scatter about the glass's.", "atoms_in_the_cell": {"C": 50, "H": 17, "N": 25, "Si": 19}, "structure": {"method": "A learned potential's quench, last relaxed in r²SCAN+rVV10 by our DFT code.", "cubic_cell_side_angstrom": 9.273, "positions_angstrom": {"C": [[7.14, 3.7, 5.26], [2.21, 4.94, 3.66], [2.41, 5.65, 8.44], [7.74, 4.89, 1.54], [8.8, 4.9, 6.2], [3.93, 5.03, 5.18], [8.56, 4.57, 0.29], [1.29, 7.03, 3.03], [0.73, 4.71, 6.98], [5.21, 6.57, 8.42], [4.69, 7.73, 4.51], [5.7, 4.26, 7.44], [1.79, 4.38, 6.01], [1.04, 5.35, 8.08], [4.09, 6.11, 1.22], [1.68, 7.39, 0.71], [3.34, 5.15, 7.41], [2.4, 6.49, 3.89], [1.44, 4.62, 2.41], [5.92, 3.43, 4.59], [3.74, 7.18, 3.5], [5.16, 5.54, 5.81], [0.02, 5.86, 9.0], [0.17, 5.77, 5.16], [6.71, 3.97, 2.11], [0.14, 3.86, 2.84], [0.68, 6.49, 0.86], [1.18, 4.58, 4.71], [3.32, 8.14, 2.53], [6.77, 4.82, 8.27], [1.99, 7.95, 2.06], [5.96, 4.4, 3.34], [0.26, 3.5, 4.29], [3.62, 4.61, 3.94], [5.62, 6.85, 5.27], [8.43, 3.8, 5.28], [2.61, 7.08, 8.79], [6.7, 5.87, 1.17], [6.3, 5.81, 9.1], [4.66, 6.41, 2.53], [4.06, 7.07, 0.09], [2.28, 6.69, 5.41], [4.21, 4.79, 1.35], [4.78, 5.5, 7.35], [0.61, 5.96, 2.22], [6.1, 6.93, 2.07], [8.66, 5.16, 2.62], [2.83, 5.4, 6.04], [4.59, 4.87, 2.86], [6.0, 4.27, 5.92]], "H": [[5.29, 8.43, 3.94], [7.96, 5.38, 6.67], [5.84, 7.42, 6.14], [9.08, 3.04, 2.21], [0.69, 2.51, 4.44], [5.81, 7.71, 1.35], [2.56, 5.13, 0.1], [6.58, 6.74, 4.77], [0.11, 3.89, 0.51], [4.16, 8.34, 5.2], [7.99, 7.31, 2.4], [1.98, 4.24, 1.56], [0.5, 7.54, 3.59], [8.68, 6.15, 4.52], [2.85, 7.54, 5.72], [8.06, 5.49, 3.44], [6.43, 5.28, 3.77]], "N": [[7.13, 7.55, 2.89], [2.03, 1.63, 2.13], [3.86, 2.25, 6.48], [6.42, 1.17, 3.3], [3.29, 9.11, 6.56], [7.82, 8.33, 0.15], [1.54, 0.19, 4.55], [7.77, 3.97, 8.56], [8.24, 9.08, 4.96], [7.85, 1.42, 7.3], [7.42, 7.87, 7.07], [2.76, 0.33, 9.09], [4.65, 2.19, 1.49], [4.18, 9.07, 2.08], [7.16, 1.6, 0.68], [2.65, 3.0, 8.96], [0.88, 6.88, 5.7], [5.43, 3.06, 8.28], [5.35, 0.17, 8.5], [0.6, 8.76, 7.33], [5.79, 0.67, 5.9], [8.88, 0.3, 2.41], [0.35, 1.41, 9.25], [3.75, 1.48, 4.19], [1.45, 1.9, 6.66]], "Si": [[3.65, 1.4, 2.56], [0.48, 8.52, 5.48], [0.24, 1.27, 7.56], [1.21, 0.34, 2.88], [1.94, 1.67, 0.42], [4.23, 3.3, 0.27], [4.59, 0.86, 7.09], [8.72, 7.55, 8.17], [7.03, 2.38, 8.48], [2.65, 3.22, 7.17], [7.54, 9.18, 3.41], [6.3, 2.23, 1.94], [7.29, 0.14, 6.3], [6.37, 8.06, 8.39], [2.31, 8.6, 7.8], [4.19, 8.94, 0.38], [5.38, 1.72, 4.63], [2.66, 1.18, 5.56], [8.41, 0.51, 0.79]]}}, "density": {"method": "It's an input.", "g_per_cm3": 3.13}, "pressure": {"method": "The static pressure at that density, in r²SCAN+rVV10 by our DFT code.", "known_error": "It was within 1.5 GPa of VASP's in 19 films. It depends on the quench, and isn't a prediction of a deposited film's stress.", "caution": "Some of these results are doubtful; see the notes after them.", "gpa": 22.6, "notes_on_the_results": {"caution": ["At this density the quenched network is strongly compressed, so the values below aren't those of a film that is free of stress."]}}, "thermal_conductivity": {"method": "Calculated by the harmonic theory of Allen and Feldman, in r²SCAN+rVV10 without spin, by our plane-wave PAW DFT code. That relaxed the cell's atoms again at its volume, to 0.003 eV/Å, and found its force constants by perturbation theory, at 500 eV and the k-point (¼, ¼, ¼). They were interpolated to 4×4×4 wavevectors, with the long-ranged forces of the Born charges. A mode's diffusivity sums its couplings to the others by the heat flux, and we gave that sum's delta function a Gaussian's standard deviation of 2.6 meV, which is four spacings of the lower half of the modes. The modes have Bose–Einstein statistics, and the structure is frozen at every temperature. Anharmonicity, the long free paths of sound waves, any electrons' heat and a film's interfaces are left out.", "known_error": "It failed its check, and can read far too low. For 17 films of silicon nitride, silicon and carbon at room temperature, it gave a median 0.7 of the measured value, and 0.4 to 1.0 for eight in ten. It told them apart no better than one constant does. Hydrogenated silicon came out at a third of the measured value, and a bulk diamond-like carbon at under a tenth. Three carbon films read 0.8 to 1.5 at room temperature, and 0.4 to 0.9 at 100 K.", "cautions": ["Some of these results are doubtful; see the notes after them."], "at_300_k_w_per_m_k": 1.54, "along_x_y_and_z_at_300_k_w_per_m_k": [1.76, 0.987, 1.86], "by_temperature_w_per_m_k": {"100 K": 0.473, "150 K": 0.818, "200 K": 1.11, "250 K": 1.35, "300 K": 1.54, "400 K": 1.8, "500 K": 1.97, "600 K": 2.08}, "notes_on_the_results": {"cautions": ["In this cell, halving or doubling the Gaussian changes the value at 100 K by 26%."]}}, "dielectric_response": {"method": "Perturbation theory in r²SCAN+rVV10 by our DFT code, on a shifted 2×2×2 mesh, with the ions' part from the harmonic modes at Γ. One soft mode can dominate that part in a cell.", "known_error": "These weren't checked against measurements, and defect levels in a quenched cell's gap can inflate them. In 16 cells the electronic constant was a median 7% above that of a method in VASP, and the static one 11%.", "electronic_dielectric_constant": 5.57, "static_dielectric_constant": 8.56, "mean_born_charges_e": {"C": -0.07, "H": 0.05, "N": -2.55, "Si": 3.48}}, "notes_on_the_results": {"caution": ["Some or all of this glass's cells have partly unmixed, into domains about as wide as a cell. So the values can depend on the cell's size, and needn't be a uniform glass's."]}, "run_times": ["r²SCAN+rVV10 relaxation, perturbation theory with a field and Allen–Feldman sums in our DFT code (111 atoms): 384 s on 16 vCPUs (AMD EPYC)."]}